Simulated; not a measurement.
{"material": "amorphous SiO₂/largely crystalline HfO₂ with an oxide layer of 75% W and 25% Na", "family": "dipole layers between amorphous silica and largely crystalline hafnia", "design": {"dopant": "W", "codopant": "Na", "share": 25}, "added_cations_1e14_per_cm2": {"Na": 1.81, "W": 5.44}, "method": "Learned potentials made this structure. NEP89 quenched the two films, and PET-MAD relaxed them, and then, with every mass set to 25 u, melted the middle of the stack at 5000 K, held it at 3200 K for 4.5 ps, cooled it to 1400 K in 9 ps and then to 100 K, and relaxed it. r²SCAN at 500 eV (PAW, Γ point, dipole correction) then relaxed it for up to 12 steps, towards 0.12 eV/Å. Atoms tagged 0 stayed where the potentials put them, and those tagged 2 moved as one body. The undoped stacks' and crystalline oxides' values were calculated beforehand in the DFT code, with the same PAW files. A threshold shift is the vacuum step of a blank, which is the same stack with a layer of HfO₂, less this stack's.", "check_against_measurements": "This method missed its check: for six elements, differences between mean shifts were 0.32 V off, where 0.25 was allowed and predicting no change gives 0.44. That supports a large change's direction, and not its size. The other quantities are unchecked. No measured shift was compared for Na. No measured shift was compared for W.", "limits": "There is no silicon channel, gate metal or fixed charge, and the layer was put at the interface by hand. The potentials have no explicit long-range electrostatics. PET-MAD's energies favour large dipoles more than r²SCAN's do, so it probably exaggerates differences between layers. The slab's free faces can set its gap. The melt's height is fixed by an assumed volume for each oxide, which the added thickness mostly repeats.", "note": "This is one small glass. Its step scatters from glass to glass by 0.6 to 1.2 V, depending on the layer, so only the mean of many is a prediction. A state's shares are as the DFT code divides it among the atoms, and another division would give other shares.", "zero_of_the_shifts": "The blank only adds HfO₂ to HfO₂, which should shift nothing, yet its vacuum step lies 0.26 ± 0.05 V from that of the stack with no layer, for an unknown cause. So the zero of these shifts is unsure by about that much, and those from the blank were mostly more negative than the measured ones.", "threshold_shift_of_all_cells_V": {"mean": -0.614, "standard_error": 0.08, "cells": 126, "mean_from_the_stack_with_no_layer": -0.355}, "r2SCAN": {"vacuum_step_hafnia_less_silica_eV": -2.18, "slab_gap_eV": 3.684, "highest_filled_state_shares": {"Si": 0.01, "O": 0.96, "Hf": 0.01, "Na": 0.0, "W": 0.02}, "lowest_empty_state_shares": {"Si": 0.0, "O": 0.4, "Hf": 0.05, "Na": 0.0, "W": 0.55}, "threshold_shift_V": 0.248, "largest_force_left_eV_per_angstrom": 0.118, "dopants": {"Na": {"effective_coordination_number": 4.4, "oxygen_bond_angstrom": 2.391, "share_of_its_oxygens_on_Si": 0.1, "share_of_its_oxygens_on_Hf": 0.5}, "W": {"effective_coordination_number": 4.08, "oxygen_bond_angstrom": 1.805, "share_of_its_oxygens_on_Si": 0.17, "share_of_its_oxygens_on_Hf": 0.46}}, "Si_O_Si_bridges": 45, "oxygens_on_one_Si": 6, "O_O_bonds": 0}, "structure_from_the_learned_potentials": {"cell_angstrom": [10.5, 10.5, 30.0], "elements": "Si O O O O Si Si O O O Si O Si O O Si Si O Si Si O O O O O O O Si O O Si O O O O O O O Si O Si Si O O Si O Si O O O O Si O O O O Si O O O Si O O Si O O Si O O Si Si Si O Hf Hf O O O O O O O O Hf O Hf O O O O O Hf O Hf O Hf O O O O O Hf Hf O O Hf Hf O O O O O Hf Hf O O O O Hf Hf O O O O Hf Hf O O O O Hf Hf O O Hf Hf O Hf Hf O O O Hf O O Na O W O W O O Na O W O W W O O O O O W O O O O O O O", "tags": "000001011011011100101010101100101100001101100101011011011110000110100100221222121111112221212121122121112212111222111122122112111222222112212211111111111111111111111111111", "positions_angstrom": [[2.89, 8.423, 5.733], [7.888, 6.806, 6.082], [8.286, 2.009, 7.06], [9.665, 8.575, 5.585], [4.387, 8.602, 5.158], [8.165, 1.016, 13.216], [6.776, 9.222, 8.615], [4.184, 3.545, 9.606], [0.085, 4.366, 12.518], [8.072, 8.752, 7.751], [9.312, 8.808, 12.787], [0.322, 5.768, 10.358], [1.938, 3.24, 6.8], [7.03, 0.052, 9.472], [0.156, 8.28, 12.027], [9.281, 5.437, 9.865], [1.843, 8.073, 8.274], [3.144, 2.26, 6.321], [7.085, 7.352, 11.106], [1.388, 6.0, 6.275], [6.078, 2.17, 10.493], [4.971, 0.527, 5.568], [0.379, 10.131, 10.35], [1.742, 9.541, 5.376], [8.668, 2.558, 12.896], [8.966, 5.626, 8.27], [8.276, 6.426, 10.594], [9.634, 3.238, 11.776], [0.643, 9.047, 7.733], [0.4, 2.81, 6.496], [0.602, 1.154, 9.965], [2.182, 4.626, 6.038], [6.564, 3.819, 14.981], [7.333, 0.928, 14.582], [7.006, 9.18, 5.323], [5.868, 2.868, 6.012], [1.496, 6.551, 7.807], [10.315, 5.756, 5.978], [1.274, 9.039, 11.102], [6.452, 8.095, 9.784], [8.16, 8.385, 6.157], [6.248, 0.603, 10.789], [7.14, 0.532, 12.082], [10.125, 0.452, 6.106], [8.85, 5.644, 6.646], [2.199, 1.536, 9.906], [0.329, 9.528, 6.196], [1.957, 8.168, 9.884], [4.987, 1.571, 8.072], [8.938, 3.959, 10.482], [6.007, 6.434, 11.939], [9.874, 1.693, 7.077], [10.477, 2.035, 11.142], [4.815, 10.391, 10.999], [2.157, 7.042, 5.298], [7.507, 6.305, 15.162], [4.005, 9.597, 12.177], [2.107, 3.92, 11.0], [7.894, 8.389, 12.094], [5.635, 9.435, 7.488], [4.702, 1.822, 6.479], [6.578, 3.609, 8.374], [3.113, 8.473, 7.35], [1.224, 5.13, 11.584], [9.36, 10.405, 13.075], [1.97, 3.516, 8.385], [2.65, 3.098, 9.761], [10.328, 1.296, 8.562], [8.047, 4.34, 6.182], [5.474, 2.727, 9.132], [7.188, 3.207, 6.904], [5.518, 9.542, 5.875], [3.481, 2.154, 23.014], [10.48, 0.684, 24.407], [1.588, 7.414, 19.429], [6.976, 2.154, 23.019], [5.225, 4.641, 24.784], [5.231, 7.082, 24.835], [5.195, 8.878, 21.204], [5.232, 9.891, 24.78], [1.7, 3.435, 21.152], [3.954, 9.524, 16.267], [8.793, 8.783, 21.172], [3.545, 10.067, 20.636], [4.306, 7.094, 14.292], [0.166, 4.835, 20.763], [10.477, 4.682, 22.827], [10.475, 7.405, 23.022], [10.486, 9.933, 22.823], [1.762, 0.75, 20.854], [1.733, 9.888, 24.778], [5.611, 0.152, 15.232], [3.478, 4.682, 22.829], [3.563, 4.637, 20.693], [10.478, 2.156, 23.021], [6.763, 4.647, 20.673], [1.73, 8.723, 21.128], [3.478, 7.403, 23.024], [8.726, 4.641, 24.783], [10.324, 6.36, 19.547], [6.983, 7.401, 23.016], [1.722, 2.19, 19.394], [8.729, 7.727, 19.298], [4.821, 3.547, 16.986], [1.732, 1.83, 24.831], [3.481, 0.684, 24.406], [5.199, 2.159, 18.495], [8.724, 7.086, 24.842], [5.658, 0.914, 17.113], [0.055, 3.523, 19.252], [1.793, 8.042, 17.359], [3.484, 9.928, 22.824], [6.979, 5.935, 24.411], [8.727, 3.271, 23.309], [5.078, 5.702, 20.11], [0.025, 0.993, 18.891], [3.066, 4.702, 15.521], [8.754, 3.742, 21.089], [6.977, 0.686, 24.41], [8.728, 8.521, 23.307], [6.905, 3.12, 19.216], [1.726, 4.638, 24.783], [8.732, 9.894, 24.775], [1.964, 5.973, 20.858], [8.86, 2.39, 19.379], [1.728, 8.519, 23.307], [0.056, 8.841, 19.193], [8.589, 0.814, 20.595], [1.349, 0.132, 16.711], [5.226, 1.834, 24.837], [5.228, 3.273, 23.309], [5.231, 8.519, 23.308], [1.722, 7.08, 24.837], [6.979, 9.931, 22.826], [10.474, 5.934, 24.412], [6.87, 10.042, 20.7], [5.182, 3.47, 21.306], [1.729, 3.272, 23.307], [3.476, 5.933, 24.414], [9.153, 9.94, 16.375], [8.726, 1.834, 24.836], [6.98, 4.679, 22.828], [10.482, 10.152, 20.676], [7.701, 6.217, 19.98], [5.29, 0.736, 20.142], [8.879, 3.847, 15.21], [6.664, 8.868, 15.625], [2.668, 9.608, 17.426], [4.515, 4.615, 13.428], [4.242, 6.372, 12.772], [3.368, 8.687, 19.109], [3.533, 3.116, 19.331], [5.418, 7.553, 19.046], [4.616, 9.991, 13.598], [10.037, 0.89, 16.709], [4.55, 1.975, 14.743], [4.862, 3.667, 15.128], [8.114, 7.827, 15.636], [3.076, 0.604, 18.657], [9.342, 8.106, 14.272], [4.107, 8.012, 11.828], [0.35, 5.05, 16.274], [1.716, 2.834, 17.33], [1.892, 4.57, 16.875], [7.156, 8.991, 19.098], [8.754, 2.067, 17.402], [8.718, 7.424, 17.284], [2.348, 6.062, 12.315], [2.388, 9.794, 12.003], [2.352, 5.593, 18.321], [10.232, 1.739, 15.226]]}, "structure_after_r2SCAN": {"cell_angstrom": [10.5, 10.5, 30.0], "elements": "Si O O O O Si Si O O O Si O Si O O Si Si O Si Si O O O O O O O Si O O Si O O O O O O O Si O Si Si O O Si O Si O O O O Si O O O O Si O O O Si O O Si O O Si O O Si Si Si O Hf Hf O O O O O O O O Hf O Hf O O O O O Hf O Hf O Hf O O O O O Hf Hf O O Hf Hf O O O O O Hf Hf O O O O Hf Hf O O O O Hf Hf O O O O Hf Hf O O Hf Hf O Hf Hf O O O Hf O O Na O W O W O O Na O W O W W O O O O O W O O O O O O O", "tags": "000001011011011100101010101100101100001101100101011011011110000110100100221222121111112221212121122121112212111222111122122112111222222112212211111111111111111111111111111", "positions_angstrom": [[2.89, 8.423, 5.733], [7.888, 6.806, 6.082], [8.286, 2.009, 7.06], [9.665, 8.575, 5.585], [4.387, 8.602, 5.158], [8.103, 0.988, 13.152], [6.776, 9.222, 8.615], [4.177, 3.534, 9.621], [0.027, 4.333, 12.489], [8.072, 8.752, 7.751], [9.29, 8.788, 12.732], [0.276, 5.779, 10.364], [1.938, 3.24, 6.8], [7.034, 0.054, 9.462], [0.136, 8.263, 11.986], [9.255, 5.407, 9.85], [1.843, 8.073, 8.274], [3.144, 2.26, 6.321], [7.049, 7.312, 11.08], [1.388, 6.0, 6.275], [6.07, 2.164, 10.495], [4.971, 0.527, 5.568], [0.359, 10.111, 10.31], [1.742, 9.541, 5.376], [8.584, 2.525, 12.785], [8.966, 5.626, 8.27], [8.193, 6.313, 10.606], [9.616, 3.191, 11.717], [0.643, 9.047, 7.733], [0.4, 2.81, 6.496], [0.613, 1.136, 9.951], [2.182, 4.626, 6.038], [6.471, 3.789, 14.858], [7.279, 0.947, 14.528], [7.006, 9.18, 5.323], [5.868, 2.868, 6.012], [1.496, 6.551, 7.807], [10.315, 5.756, 5.978], [1.251, 9.031, 11.074], [6.447, 8.083, 9.767], [8.16, 8.385, 6.157], [6.203, 0.588, 10.751], [7.05, 0.449, 12.07], [10.125, 0.452, 6.106], [8.85, 5.644, 6.646], [2.206, 1.529, 9.9], [0.329, 9.528, 6.196], [1.959, 8.159, 9.88], [4.987, 1.571, 8.072], [8.969, 3.891, 10.394], [5.943, 6.437, 11.916], [9.874, 1.693, 7.077], [10.502, 1.992, 11.156], [4.762, 10.374, 10.906], [2.157, 7.042, 5.298], [7.42, 6.305, 14.946], [3.961, 9.586, 12.092], [2.077, 3.932, 10.987], [7.879, 8.336, 12.059], [5.635, 9.435, 7.488], [4.702, 1.822, 6.479], [6.578, 3.609, 8.374], [3.113, 8.473, 7.35], [1.172, 5.121, 11.577], [9.305, 10.385, 13.008], [1.97, 3.516, 8.385], [2.638, 3.097, 9.762], [10.328, 1.296, 8.562], [8.047, 4.34, 6.182], [5.471, 2.73, 9.132], [7.188, 3.207, 6.904], [5.518, 9.542, 5.875], [3.31, 2.143, 22.828], [10.31, 0.672, 24.221], [1.404, 7.392, 19.203], [6.806, 2.142, 22.833], [5.055, 4.63, 24.598], [5.061, 7.071, 24.649], [5.027, 8.861, 21.02], [5.062, 9.879, 24.594], [1.538, 3.414, 20.976], [3.823, 9.524, 16.091], [8.623, 8.764, 20.991], [3.376, 10.038, 20.446], [4.258, 7.051, 14.257], [0.005, 4.813, 20.582], [10.307, 4.67, 22.641], [10.304, 7.394, 22.836], [10.315, 9.921, 22.637], [1.592, 0.734, 20.686], [1.562, 9.876, 24.592], [5.556, 0.138, 15.124], [3.307, 4.671, 22.643], [3.404, 4.603, 20.504], [10.308, 2.145, 22.835], [6.597, 4.628, 20.482], [1.55, 8.696, 20.938], [3.308, 7.391, 22.838], [8.556, 4.63, 24.597], [10.134, 6.366, 19.436], [6.812, 7.39, 22.83], [1.555, 2.168, 19.214], [8.544, 7.716, 19.136], [4.692, 3.557, 16.825], [1.562, 1.818, 24.645], [3.311, 0.672, 24.22], [5.048, 2.188, 18.327], [8.554, 7.074, 24.656], [5.513, 0.904, 16.999], [-0.11, 3.508, 19.082], [1.644, 8.04, 17.16], [3.314, 9.916, 22.638], [6.808, 5.924, 24.225], [8.556, 3.26, 23.123], [4.906, 5.644, 19.867], [-0.137, 0.972, 18.726], [2.881, 4.566, 15.309], [8.59, 3.728, 20.912], [6.807, 0.674, 24.224], [8.558, 8.51, 23.121], [6.761, 3.118, 19.031], [1.556, 4.626, 24.597], [8.562, 9.883, 24.589], [1.823, 5.94, 20.61], [8.702, 2.373, 19.196], [1.557, 8.507, 23.121], [-0.117, 8.83, 18.999], [8.416, 0.794, 20.405], [1.223, 0.132, 16.506], [5.056, 1.823, 24.651], [5.057, 3.262, 23.123], [5.061, 8.508, 23.122], [1.552, 7.069, 24.651], [6.808, 9.92, 22.64], [10.303, 5.922, 24.226], [6.692, 10.034, 20.509], [5.02, 3.443, 21.116], [1.559, 3.26, 23.121], [3.305, 5.922, 24.228], [9.051, 9.928, 16.244], [8.556, 1.823, 24.65], [6.809, 4.668, 22.642], [10.322, 10.126, 20.487], [7.5, 6.217, 19.806], [5.115, 0.724, 19.97], [8.767, 3.891, 14.914], [6.592, 8.857, 15.511], [2.525, 9.602, 17.236], [4.448, 4.586, 13.283], [4.176, 6.373, 12.717], [3.197, 8.659, 18.928], [3.343, 3.109, 19.12], [5.242, 7.533, 18.823], [4.605, 9.962, 13.498], [9.915, 0.902, 16.532], [4.485, 1.935, 14.588], [4.769, 3.634, 14.964], [8.032, 7.8, 15.496], [2.901, 0.566, 18.494], [9.342, 8.09, 14.218], [4.038, 7.995, 11.765], [0.142, 4.973, 15.954], [1.465, 2.772, 17.143], [1.66, 4.498, 16.622], [6.986, 8.991, 18.906], [8.616, 2.054, 17.23], [8.601, 7.35, 17.138], [2.273, 6.065, 12.322], [2.347, 9.807, 11.978], [2.072, 5.567, 18.035], [10.085, 1.73, 15.035]]}, "run_times": ["melt and quench of 2 cells with the learned potential PET-MAD, 64 runs (171 atoms): 2,325 to 6,696 s each on 4 vCPUs (AMD EPYC, Intel Xeon).", "r²SCAN relaxation, 127 runs (171 atoms): 141 to 1,203 s each on 16 vCPUs (AMD EPYC, Intel Xeon).", "HSE06 single point, 4 runs (171 atoms): 728 to 1,085 s each on 16 vCPUs (AMD EPYC, Intel Xeon)."]}